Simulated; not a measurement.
{"formula": "MgCr2F12", "space_group": "P-1", "property": "refractive index and optical absorption", "method": {"name": "r²SCAN+U+rVV10 by independent particles, moved to HSE06's gap, without excitons, local fields, phonons or spin–orbit coupling", "program": "dft", "known_error": "We have no test on magnets, and in our tests on 54 other crystals with direct gaps over 1.2 eV, it missed the refractive index measured below the gap by 3% on average."}, "notes": ["The onsets share the error of HSE06's gap. In our tests on 44 magnetic insulators of 3d metals, HSE06 missed the measured gap, mostly an edge of absorption, by 0.7 eV on average, and was usually too wide.", "Coordinates of k are in the reciprocal axes of the conventional cell.", "The remaining notes are on the crystal's structure and ground state.", "In our tests on five chlorides and bromides, the gap in r²SCAN with a U was up to 1.5 eV too narrow. We have tested no fluoride, whose gap may be several eV too narrow.", "r²SCAN+U+rVV10 can choose the wrong magnetic order, or give one to a crystal that really has none."], "caution": "Some of these results are doubtful; see the notes after them.", "values": {"refractive_index_at_long_wavelengths": 1.77, "electronic_permittivity": 3.12, "refractive_index_at_589_nm": 1.83, "refractive_index_at_589_nm_by_polarisation": {"at 50° from c": 1.8, "at 41° from c": 1.82, "at 28° from a": 1.87}, "birefringence_at_long_wavelengths": 0.056, "birefringence_at_589_nm": 0.067, "abbe_number": null, "onset_of_direct_absorption_at_1_per_μm_eV": 2.75, "onset_above_band_gap_eV": 0.08, "onset_of_direct_absorption_at_10_per_μm_eV": 4.35, "direct_absorption_at_589_nm_per_μm": 0, "efficiency_of_an_ideal_solar_cell_0.5_μm_thick_by_direct_absorption_percent": 6.0}, "structure": {"cell": {"a": 4.777, "b": 4.816, "c": 8.798, "alpha": 89.82, "beta": 90.69, "gamma": 119.48}, "sites": [["Mg", "1a", 0, 0, 0], ["Cr", "2i", 0.3391, 0.6636, 0.2623], ["F", "2i", 0.0365, 0.6639, 0.361], ["F", "2i", 0.0452, 0.3469, 0.1343], ["F", "2i", 0.3133, 0.9494, 0.1316], ["F", "2i", 0.356, 0.3095, 0.8711], ["F", "2i", 0.3639, 0.0399, 0.6287], ["F", "2i", 0.3723, 0.3742, 0.3589]], "relaxed_in": "r²SCAN+U+rVV10 (U = 1 eV on Cr)", "starting_structure": "a calculated one from the Alexandria database"}, "ground_state": {"method": "r²SCAN+U+rVV10", "program": "dft", "energy_above_hull_meV_per_atom": 0, "magnetic_order": "ferromagnetic", "kind_of_order_is_decided_in_this_method": false}, "notes_on_the_results": {"notes": ["Every transition is moved up by 1.95 eV, which makes the least direct gap 2.69 eV, as in HSE06. That is also its band gap, to within 0.02 eV.", "The transition across r²SCAN+U+rVV10's least direct gap, at the zone-boundary point k = (0.5, 0, −0.5), is forbidden or nearly so: its Kane energy 2|p|²/m is under 0.01 eV. No transition at that point up to 3.0 eV higher has a mean Kane energy of 1 eV.", "Some polarisation reaches 1 per μm at 2.72 eV, and at 2.84 eV all of them do, a spread of 0.13 eV. The first polarisation lies at 26° from b and the last at 54° from c, 89° apart.", "Up to 10 eV, the mean ε₂, smoothed by 0.1 eV, has peaks of 0.63 at 3.1 eV, 3.6 at 5.1 eV, 3.4 at 5.9 eV and 3.0 at 8.6 eV.", "The mean index rises by 0.0717 from 656 to 486 nm, for an Abbe number of 11.6, which doesn't count, since the crystal absorbs at or near those wavelengths.", "Sunlight (AM1.5G) offers 4.2 mA/cm² above the band gap of 2.68 eV, of which a film 500 nm thick on a mirror, with no reflection at its front, absorbs 2.8. With only the radiative loss of a perfect absorber with that gap, a film's efficiency would be 6.0%. That is as uncertain as the absorption near the edge.", "The shift exceeds the gap that it corrects, so the strength of the absorption near the edge is uncertain. Where that absorption is strong, the index is uncertain too, even at long wavelengths. In a magnet one shift for all transitions is crude, and those within an ion's own shell, which colour many such crystals, are missing. Local fields would lower the index and the absorption most for light polarised perpendicular to its layers. In our tests on four layered semiconductors, that index less the one within the layers was 0.2 to 0.6 too high, so a large birefringence may be half the real one, and a small one many times too small or of the wrong sign.", "The remaining notes are on the crystal's structure and ground state.", "The magnetic order is undecided, since the lowest states are too close to rank with confidence."]}, "run_times": {"this_property": ["HSE06 single point with band energies (15 atoms, 50 k-points, bands at 9 k-points, spin-polarised): 54 s on 16 vCPUs (AMD EPYC).", "r²SCAN+U+rVV10 single point with independent-particle optics (15 atoms, 256 k-points, 113 bands, k·p interpolation between the k-points, spin-polarised): 74 s on 16 vCPUs (AMD EPYC).", "r²SCAN+U+rVV10 single point with independent-particle optics (15 atoms, 256 k-points, 1 k-point for the optics, 30 empty bands, spin-polarised): 77 s on 16 vCPUs (AMD EPYC).", "Together these used 55 vCPU-minutes."]}}